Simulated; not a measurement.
{"formula": "Tl4Nd3TmS8", "space_group": "R-3m", "property": "relaxed structure and formation energy", "method": {"name": "r²SCAN+rVV10", "program": "our DFT code"}, "notes": ["A learned potential took the relaxation's first steps, and DFT finished it. No distortion of lower symmetry was looked for, except any that an order of spins or orbitals brings, so the crystal may be unstable against one.", "The values with spin–orbit coupling rest on a further run, with no atom moved. All the others leave it out. In our tests on six compounds, our DFT code and VASP differed by 0.01 eV per atom on average in the coupling's effect on the formation energy.", "The hull is built from a list of measured and predicted phases of these elements, in the same method. Most of those were relaxed by a learned potential and then loosely by DFT, which in a few left the potential's cell as it was.", "A label such as Tl1 counts that element's sites, in the structure's order.", "Our list of phases has no other structure of this formula, so none was compared.", "Nd and Tm are calculated as trivalent, with their 4f electrons held in the core, so those moments and levels are left out. Their PAW files are pslibrary's, regenerated with an added f projector that was set by agreement with VASP.", "Holding 4f in the core leaves false steps in formation energy from one lanthanide to the next. The energy above the hull mostly cancels these steps. A frozen 4f shell overstates the lanthanides' contraction. In our r²SCAN tests against measured cells, insulators' volumes were typically 2% too large with Pr or Nd and 1 to 2% too small with Dy to Tm, against 0.5% too large with Y, La or Lu. Tm's empty 4f level may really lie below the conduction band, and narrow the gap.", "The gap in r²SCAN+rVV10 is typically 20 to 30% too narrow, by our tests.", "Its values with spin–orbit coupling are our DFT code's without it, plus the changes that VASP finds in r²SCAN, since our DFT code can't add it with our PAW files that hold 4f electrons in the core."], "caution": "Some of these results are doubtful; see the notes after them.", "structure": {"cell": {"a": 8.182, "c": 22.32}, "sites": [["Tl", "3a", 0, 0, 0], ["Tl", "9e", 0.5, 0, 0], ["Nd", "9d", 0.5, 0, 0.5], ["Tm", "3b", 0, 0, 0.5], ["S", "6c", 0, 0, 0.2363], ["S", "18h", 0.1609, 0.8391, 0.5677]], "relaxed_in": "r²SCAN+rVV10", "before_relaxation": {"source": "a calculated one from the Alexandria database", "space_group": "R-3m", "cell": {"a": 8.265, "c": 22.518}, "sites": [["Tl", "3a", 0, 0, 0], ["Tl", "9e", 0.5, 0, 0], ["Nd", "9d", 0.5, 0, 0.5], ["Tm", "3b", 0, 0, 0.5], ["S", "6c", 0, 0, 0.2352], ["S", "18h", 0.1612, 0.8388, 0.5669]]}}, "values": {"formation_energy_eV_per_atom": -1.689, "energy_above_hull_meV_per_atom": 8, "band_gap_eV": 1.61, "density_g_per_cm3": 6.45, "volume_Å3_per_atom": 26.96, "magnetic_order_without_4f_moments": "none", "formation_energy_with_spin_orbit_eV_per_atom": -1.654, "band_gap_with_spin_orbit_eV": 1.6, "dimensions_of_bonding": 3, "is_polar": false, "nearest_neighbours_Å": {"Tm–S": 2.74, "Nd–S": 2.83, "Tl–S": 3.2}, "neighbours": {"Tl1": "6 S at 3.29 Å [TlS₆ octahedron, angles 80 to 100°]", "Tl2": "6 S at 3.20 Å [TlS₆ octahedron, angles 76 to 104°]", "Nd": "6 S (2 at 2.83 and 4 at 2.84 Å) [NdS₆ octahedron, angles 84 to 96°]", "Tm": "6 S at 2.74 Å [TmS₆ octahedron]", "S1": "3 Nd at 2.83 Å and 3 Tl at 3.20 Å", "S2": "1 Tm at 2.74 Å, 2 Nd at 2.84 Å and 3 Tl (2 at 3.20 and 1 at 3.29 Å)"}, "lowest_mixture_of_other_formulas": [{"formula": "TlNdS2", "space_group": "R-3m", "share_of_atoms": 0.75, "formation_energy_eV_per_atom": -1.681, "structure_is_from": "the Materials Project"}, {"formula": "TlTmS2", "space_group": "R-3m", "share_of_atoms": 0.25, "formation_energy_eV_per_atom": -1.743, "structure_is_from": "the Materials Project"}], "energy_above_that_mixture_meV_per_atom": 8}, "notes_on_the_results": {"notes": ["Through its 6 S, Tl1 shares edges with 6 Tl and 6 Nd, and corners with 6 Tm. Through its 6 S, Tl2 shares edges with 6 Tl, 4 Nd and 2 Tm, and corners with 6 Nd. Through its 6 S, Nd shares edges with 6 Tl, 4 Nd and 2 Tm, and corners with 6 Tl. Through its 6 S, Tm shares edges with 6 Tl and 6 Nd, and corners with 6 Tl.", "The formation energy is relative to hcp Tl, double hcp Nd, hcp Tm (taken without spin, though weak 5d moments would lower that metal by about 25 meV per atom in r²SCAN with 4f frozen) and orthorhombic S₈.", "No moments survive from a start with parallel spins.", "Whether the band gap is direct is left open, since the calculated cell is nearly 4 copies of a smaller one, whose bands it folds together.", "In VASP's r²SCAN, the gap with spin–orbit coupling is 1.66 eV, against 1.67 eV without it."], "on_the_method": {"known_error": "On compounds with a large volume per atom in our tests, it missed measured formation enthalpies by 0.06 eV per atom and volumes by 1.7% on average. Its competing phases and elements may have used any of our builds. Put on one zero, their energies agreed within 0.13 meV per atom in nine of ten, but about one magnetic run in fifty ended in another state."}}, "run_times": {"relaxation_and_ground_state": ["The learned potential PET-OMat, first guess at the structure, which DFT may not use (16 atoms): 8 s on 4 vCPUs (Intel Xeon).", "Our DFT code, r²SCAN+rVV10 single point (16 atoms, 25 k-points, spin-polarised): 23 s on 4 vCPUs (Intel Xeon).", "Our DFT code, r²SCAN+rVV10 relaxation, 2 runs (16 atoms): 10 s (108 k-points, 2 steps) and 12 s (25 k-points, 5 steps) on 16 vCPUs (Intel Xeon).", "Our DFT code, r²SCAN+rVV10 single point with band energies (16 atoms, 25 k-points, bands at 36 k-points): 8 s on 16 vCPUs (Intel Xeon).", "Our DFT code, r²SCAN+rVV10 single point with band energies (16 atoms, 25 k-points, bands at 14 k-points): 23 s on 4 vCPUs (Intel Xeon)."]}}